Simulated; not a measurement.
{"formula": "Sr3Rh3Sn", "space_group": "Cmcm", "property": "optical response and colour of a metal", "method": {"name": "r²SCAN", "program": "dft", "known_error": "In our tests on 21 metals, its reflectance near 633 nm missed the measured one by 4 percentage points in the median, but by 19 to 28 in copper, TiN and AuAl₂, and in an earlier test by 38 in VN."}, "notes": ["The spectrum is that of independent particles, without local fields or spin–orbit coupling. The free electrons' damping isn't calculated, but taken as 0.1 eV. The transitions between bands are smeared by 0.1 eV, and their lifetimes, which would smooth peaks and dips, are left out.", "A reflectance is a flat surface's at normal incidence, and the colour is that of its mirror reflection in daylight. They and ε are means over polarisations. The film is free-standing and has that mean ε, and the sunlight is AM1.5G. The sphere is far smaller than the wavelength, and a value for a range is a mean over photon energy.", "The lowest plasmon is taken as the first energy at which ε₁ rises through zero with an ε₂ under 2, or under 5 if that zero is sharp. The strongest peak of energy loss can lie far higher. Over 8 eV ε₁ often grazes zero, so the plasmon can be many eV wide, and another zero could have counted. Its energy hasn't been tested against measurement."], "values": {"unscreened_plasma_energy_of_free_electrons_eV": 2.66, "least_unscreened_plasma_energy_over_polarisations_eV": 1.64, "polarisation_of_plasmon_and_onset": "along a", "lowest_plasmon_eV": 10.23, "interband_onset_eV": null, "reflectance_percent": {"450 nm": 45, "550 nm": 53, "633 nm": 54, "650 nm": 53}, "permittivity_at_633_nm": {"ε1": -0.91, "ε2": 18}, "interband_ε2": {"0.5 eV": 36, "0.75 eV": 30, "1 eV": 25, "1.25 eV": 21, "1.5 eV": 20, "2 eV": 17, "3 eV": 10, "5 eV": 3.5}, "plasmonic_quality_−ε1/ε2_at_633_nm": 0.05, "colour_CIELAB": {"L*": 77, "a*": 0, "b*": 7, "C*": 7}, "sunlight_absorbed_by_an_opaque_piece_percent": 46, "daylight_through_a_10_nm_film_percent": 31, "width_of_hyperbolic_range_eV": 0.0, "absorption_of_a_small_sphere_in_water_um2_per_um3": {"400 to 700 nm": 20, "700 to 1350 nm": 6.4}, "mean_interband_ε2_from_800_to_2500_nm": 26}, "structure": {"cell": {"a": 4.41, "b": 11.255, "c": 14.097}, "sites": [["Sr", "4c", 0, -0.0003, 0.25], ["Sr", "8f", 0, 0.2826, 0.1091], ["Rh", "4c", 0, 0.6881, 0.25], ["Rh", "8f", 0, 0.4314, 0.5902], ["Sn", "4a", 0, 0, 0]], "relaxed_in": "r²SCAN", "starting_structure": "a calculated one from the Alexandria database"}, "ground_state": {"method": "r²SCAN", "program": "dft", "energy_above_hull_meV_per_atom": 16, "magnetic_order": "none"}, "notes_on_the_results": {"notes": ["The free electrons' plasma energy is 2.66 eV (3.9 along a, 1.6 along b and 1.9 along c). The plasmon is given for light polarised along a, where the crystal conducts best. That polarisation's ε₁ first rises through zero at 1.71 eV, but with an ε₂ of 15 that is too damped to count as a plasmon. The lowest zero that is sharp, or has little loss, is the plasmon at 10.23 eV.", "For light polarised along a, the ε₂ of the transitions between bands is already over 1 at 0.3 eV, the lowest energy that is looked at, so no onset is given. A clear window, in which it stays under 1 just above the plasmon, is looked for only where the plasmon lies under 5 eV.", "At 633 nm, by axis, ε is −3.4 + 18i along a, 4.6 + 18i along b and −3.9 + 18i along c. Depending on the polarisation, it reflects 56% along a, 48% along b and 57% along c, a contrast of 9 points.", "Between 0.5 and 5 eV, a small sphere of it in water absorbs with its most prominent peak at 4.72 eV, where its cross-section for each volume is 112 μm² per μm³ and ε is −1.7 + 3.0i for the polarisation that absorbs most. The sphere's plasmon needs ε₁ near −3.5 and a small ε₂.", "From 0.3 eV, the lowest energy that is looked at, to 3.59 eV, ε₁ is negative for one polarisation and positive for another, and that is the widest of several such stretches. But to count as hyperbolic it has to be larger in size than ε₂ in both, and no such range is 0.05 eV wide. Within that stretch it comes nearest at 0.52 eV, where ε is −82 + 60i along a, 17 + 28i along b and 26 + 31i along c."]}, "run_times": {"this_property": ["r²SCAN single point with independent-particle optics (14 atoms, 160 k-points, 40-point k-mesh for the optics, 254 bands, k·p interpolation between the k-points): 4.5 min on 4 vCPUs (AMD EPYC)."]}}